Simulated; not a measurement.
{"formula": "Na2LiIBr6", "space_group": "P1", "property": "relaxed structure and formation energy", "method": {"name": "r²SCAN+rVV10", "program": "dft"}, "notes": ["A learned potential took the relaxation's first steps, and DFT finished it. No distortion of lower symmetry was looked for, except any that an order of spins or orbitals brings, so the crystal may be unstable against one.", "The values with spin–orbit coupling rest on a further run, with no atom moved. All the others leave it out.", "The hull is built from a list of measured and predicted phases of these elements, in the same method. Most of those were relaxed by a learned potential and then loosely by DFT, which in a few left the potential's cell as it was.", "A label such as Na1 counts that element's sites, in the structure's order.", "The formation energy is relative to bcc Na, bcc Li, solid I₂ and solid Br₂.", "Our list of phases has no other structure of this formula, so none was compared.", "The gap of a halide in r²SCAN+rVV10 is typically 25 to 35% too narrow, by our tests."], "values": {"formation_energy_eV_per_atom": -1.005, "energy_above_hull_meV_per_atom": 80, "cohesive_energy_eV_per_atom": 2.43, "band_gap_eV": 1.71, "gap_is_direct": false, "least_direct_gap_eV": 1.77, "density_g_per_cm3": 3.52, "volume_Å3_per_atom": 31.13, "magnetic_order": "none", "formation_energy_with_spin_orbit_eV_per_atom": -1.004, "band_gap_with_spin_orbit_eV": 1.63, "least_direct_gap_with_spin_orbit_eV": 1.67, "dimensions_of_bonding": 3, "is_polar": true, "nearest_neighbours_Å": {"Li–Br": 2.48, "I–Br": 2.64, "Na–Br": 2.76}, "neighbours": {"Na1": "5 Br at 2.81 to 3.04 Å [distorted NaBr₅ square pyramid]", "Na2": "6 Br at 2.76 to 3.24 Å [NaBr₆ octahedron, uneven bonds, angles 67 to 113°]", "Li": "6 Br at 2.48 to 3.09 Å [LiBr₆ octahedron, uneven bonds, angles 73 to 109°]", "I": "4 Br at 2.64 to 2.83 Å [IBr₄ square, angles 86 to 94°]", "Br1 and Br2": "1 Li at 2.48 to 2.50 Å and 2 Na at 2.76 to 2.88 Å", "Br3": "1 I at 2.64 Å, 1 Li at 2.95 Å and 1 Na at 3.01 Å", "Br4 and Br5": "1 I at 2.70 to 2.71 Å, 2 Na at 2.96 to 3.24 Å and 1 Li at 2.85 to 3.09 Å", "Br6": "1 Li at 2.70 Å, 1 I at 2.83 Å and 2 Na at 2.96 and 3.00 Å"}, "lowest_mixture_of_other_formulas": [{"formula": "IBr3", "space_group": "P-1", "share_of_atoms": 0.4, "formation_energy_eV_per_atom": -0.043, "structure_is_by_analogy": true}, {"formula": "NaBr", "space_group": "Fm-3m", "share_of_atoms": 0.4, "formation_energy_eV_per_atom": -1.8, "structure_is_from": "the Materials Project"}, {"formula": "LiBr", "space_group": "Fm-3m", "share_of_atoms": 0.2, "formation_energy_eV_per_atom": -1.736, "structure_is_from": "the Materials Project"}], "energy_above_that_mixture_meV_per_atom": 80}, "structure": {"cell": {"a": 6.892, "b": 7.475, "c": 7.525, "alpha": 63.88, "beta": 87.36, "gamma": 65.18}, "sites": [["Na", "1a", 0, 0, 0], ["Na", "1a", 0.5022, 0.9261, 0.5502], ["Li", "1a", 0.1757, 0.5695, 0.6047], ["I", "1a", 0.7027, 0.5561, 0.114], ["Br", "1a", 0.1454, 0.9476, 0.3733], ["Br", "1a", 0.2726, 0.1661, 0.7657], ["Br", "1a", 0.5019, 0.3724, 0.3929], ["Br", "1a", 0.5981, 0.4219, 0.8679], ["Br", "1a", 0.809, 0.73, 0.319], ["Br", "1a", 0.9158, 0.7557, 0.8158]], "relaxed_in": "r²SCAN+rVV10", "before_relaxation": {"source": "a calculated one from the Alexandria database", "space_group": "P1", "cell": {"a": 7.39, "b": 7.493, "c": 7.664, "alpha": 63.8, "beta": 86.25, "gamma": 67.11}, "sites": [["Na", "1a", 0, 0, 0], ["Na", "1a", 0.4858, 0.9129, 0.5503], ["Li", "1a", 0.121, 0.5723, 0.5898], ["I", "1a", 0.7018, 0.5435, 0.1204], ["Br", "1a", 0.1553, 0.921, 0.3756], ["Br", "1a", 0.2664, 0.1667, 0.7563], ["Br", "1a", 0.5127, 0.3574, 0.4051], ["Br", "1a", 0.6063, 0.4011, 0.8878], ["Br", "1a", 0.7996, 0.7278, 0.3203], ["Br", "1a", 0.8946, 0.7565, 0.8109]]}}, "notes_on_the_results": {"notes": ["Through its 5 Br, Na1 shares edges with 1 Li and 1 I, and corners with 5 Na (Na–Br–Na 114 to 137°), 3 Li and 1 I. Through its 6 Br, Na2 shares edges with 3 Li and 1 I, and corners with 5 Na (Na–Br–Na 114 to 137°) and 2 I. Through its 6 Br, Li shares edges with 4 Na, and corners with 3 Na and 4 I. Through its 4 Br, I shares edges with 2 Na, and corners with 3 Na and 4 Li.", "No moments survive from a start with parallel spins.", "The band gap is indirect, from the zone-boundary point k = (0.5, 0, 0) to Γ. The least direct gap lies at the zone-boundary point k = (0.5, 0, 0). Here k is in the reciprocal axes of the conventional cell."], "on_the_method": {"known_error": "On compounds with a large volume per atom in our tests, it missed measured formation enthalpies by 0.06 eV per atom and volumes by 1.7% on average. Its competing phases and elements may have used any of our builds. Put on one zero, their energies agreed within 0.13 meV per atom in nine of ten, but about one magnetic run in fifty ended in another state."}}, "run_times": {"relaxation_and_ground_state": ["The learned potential PET-MAD, first guess at the structure, which DFT may not use (10 atoms): 10 s on 4 vCPUs (AMD EPYC).", "r²SCAN+rVV10 single point, 2 runs (10 atoms): 6 s (150 k-points) and 12 s (36 k-points, spin-polarised) on 16 vCPUs.", "r²SCAN+rVV10 single point (10 atoms, 3×3×3 k-mesh): 5 s on 4 vCPUs (AMD EPYC).", "r²SCAN+rVV10 relaxation (10 atoms, 36 k-points, 11 steps): 31 s on 16 vCPUs (Intel Xeon).", "r²SCAN+rVV10 single point with band energies, 2 runs (10 atoms, 36 k-points): 5 s (bands at 54 k-points) and 6 s (bands at 124 k-points) on 16 vCPUs (AMD EPYC).", "r²SCAN+rVV10+SOC single point with band energies (10 atoms, 3×3×3 k-mesh, bands at 14 k-points): 18 s on 16 vCPUs (Intel Xeon).", "Together these used 22 vCPU-minutes."]}}